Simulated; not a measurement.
{"material": "amorphous Si₇₉Al₂₁ oxynitride with 70% N", "nominal_atomic_percent": {"Al": 8.74, "N": 40.88, "O": 17.52, "Si": 32.87}, "how_its_cells_were_made": "The learned potential PET-MAD-S 1.6 cooled 6 melts of about 100 atoms (starting temperature 3700 to 4300 K) at 81 to 94 K/ps, with its pressure corrected to DFT's, to 45% of their starting temperature, and then to 300 K in a few ps. VASP, in r²SCAN+rVV10 without spin, then relaxed each glass's atoms and volume at 0 K. Springs kept the hot anions from pairing. So fast a quench leaves more disorder than a real glass has, and the composition may really crystallise or unmix.", "cells": 6, "density": {"method": "The volume that VASP's r²SCAN+rVV10 gave after the learned potential's quench.", "known_error": "It was 4% from the measured density (root mean square) in 45 oxide glasses and dense films.", "g_per_cm3": 2.93}, "thermal_conductivity": {"method": "Calculated by the harmonic theory of Allen and Feldman, in r²SCAN+rVV10 without spin, by our plane-wave PAW DFT code. That relaxed each cell's atoms again at its volume, to 0.003 eV/Å, and found its force constants by perturbation theory, at 500 eV and Γ. They were interpolated to 4×4×4 wavevectors, with the long-ranged forces of the Born charges. A mode's diffusivity sums its couplings to the others by the heat flux, and we gave that sum's delta function a Gaussian's standard deviation of 1.7 to 1.8 meV, which is four spacings of the lower half of the modes. The modes have Bose–Einstein statistics, and the structure is frozen at every temperature. Anharmonicity, the long free paths of sound waves, any electrons' heat and a film's interfaces are left out.", "known_error": "It usually reads low, and it failed its check on films. For about 55 bulk oxide glasses at room temperature, it gave a median 0.8 of the measured value, and 0.65 to 1.1 for eight in ten. About a quarter of those were measured as diffusivities, which we multiplied by our own heat capacities. For 19 oxide and nitride films the median was 0.8 too, but that range was 0.5 to 1.6, and it predicted the changes between one laboratory's films no better than assuming none. In–Zn and In–Ga–Zn oxides read 0.45 to 0.75, and no oxide of Hf or Zr could be checked. Other temperatures are nearly unchecked, and the cold values can be much lower still, as Si₃N₄'s was at 100 K.", "numerical_tests": "In tests on three to fourteen oxide cells each, other k-points, a higher cutoff or HSE06 moved the value at 300 K by under 2%. Twice the atoms moved Al₂O₃'s by 2%, and SiO₂'s by −1 ± 8%. VASP's force constants, with our own sum, agreed within 3% in two cells.", "cautions": ["Some of these results are doubtful; see the notes after them."], "at_300_k_w_per_m_k": 1.29, "its_standard_error_over_the_cells": 0.03, "by_cell_at_300_k_w_per_m_k": {"1": 1.24, "2": 1.36, "3": 1.32, "4": 1.33, "5": 1.3, "6": 1.17}, "thermal_diffusivity_at_300_k_mm2_per_s": 0.62, "by_temperature_w_per_m_k": {"100 K": 0.479, "150 K": 0.769, "200 K": 0.993, "250 K": 1.16, "300 K": 1.29, "400 K": 1.46, "500 K": 1.56, "600 K": 1.62}, "notes_on_the_results": {"cautions": ["In every cell, halving or doubling the Gaussian changes the value at 100 K by 13 to 17%."]}}, "minimum_thermal_conductivity": {"method": "Cahill and Pohl's formula, for comparison, with the speeds of sound from Voigt's averages of VASP's r²SCAN+rVV10 elastic constants. For those a learned potential proposed how the ions follow a strain.", "known_error": "For about 75 oxides and nitrides, the value at 300 K was a median 1.0 times the measured one, and 0.7 to 1.6 for eight in ten. Such cells' Young's moduli average about a fifth under the measured ones, so the speeds are probably a tenth low.", "longitudinal_and_transverse_speeds_km_per_s": [9.15, 5.23], "at_300_k_w_per_m_k": 1.5, "at_high_temperature_w_per_m_k": 2.2}, "thermodynamics": {"method": "Our harmonic sums over the same r²SCAN+rVV10 modes of our DFT code, at constant volume.", "known_error": "They weren't checked against measurements. They leave out anharmonicity, expansion, the glass transition and the configurational entropy.", "heat_capacity_j_per_g_k": {"100 K": 0.183, "150 K": 0.338, "200 K": 0.481, "250 K": 0.604, "300 K": 0.708, "400 K": 0.864, "500 K": 0.967, "600 K": 1.03}, "vibrational_entropy_at_300_k_j_per_k_and_mole_of_atoms": 11.0, "zero_point_energy_mev_per_atom": 107.0}, "vibrations": {"method": "Our sums over the same harmonic r²SCAN+rVV10 modes and Allen–Feldman diffusivities of our DFT code, with the cells pooled. A participation ratio is 1 where all atoms share a mode's energy equally.", "known_error": "They weren't checked against measurements. In four cells of various glasses, VASP's wavenumbers agreed within about 5 cm⁻¹ (root mean square). So small a cell describes the lowest band poorly, and overstates a localised mode's participation ratio.", "columns": ["per cent of the modes", "their mean diffusivity in mm²/s", "per cent of the conductivity at 300 K", "their mean participation ratio at Γ", "per cent of the infrared intensity at Γ, by the Born charges of every cell"], "by_wavenumber_per_cm": {"0 to 100": [1.3, 2.2, 7.7, 0.21, 0.1], "100 to 200": [8.3, 0.901, 20.0, 0.45, 0.6], "200 to 300": [12.5, 0.739, 23.1, 0.47, 1.9], "300 to 400": [13.7, 0.659, 20.3, 0.49, 3.7], "400 to 500": [11.7, 0.544, 12.5, 0.47, 6.3], "500 to 600": [8.6, 0.479, 6.7, 0.43, 6.6], "600 to 700": [8.8, 0.354, 4.2, 0.37, 7.8], "700 to 800": [8.1, 0.215, 1.8, 0.28, 15.4], "800 to 900": [8.5, 0.208, 1.5, 0.22, 20.6], "900 to 1000": [7.6, 0.225, 1.1, 0.2, 19.3], "1000 to 1100": [6.9, 0.261, 0.9, 0.18, 12.1], "1100 to 1200": [3.3, 0.225, 0.3, 0.1, 4.1], "1200 to 1300": [0.8, 0.071, 0.0, 0.03, 1.1], "1400 to 1500": [0.1, 0.027, 0.0, 0.02, 0.2]}}, "dielectric_response": {"method": "Perturbation theory in r²SCAN+rVV10 by our DFT code, on a shifted 2×2×2 mesh, with the ions' part from the harmonic modes at Γ. One soft mode can dominate that part in a cell, so these are medians over every cell.", "known_error": "These weren't themselves checked against measurements. In 356 oxide cells both constants were a median 2% above those of a method in VASP, whose static constant erred by about 25% against measured oxides. That one was 1.6 to 1.8 times too high for five of nine films with much La or Zr, and only 0.4 to 0.6 of the four highest measured constants, those of Nb₂O₅, SrTa₂O₆, LaLuO₃ and a bismuth borate.", "electronic_dielectric_constant": 3.58, "static_dielectric_constant": 7.7, "mean_born_charges_e": {"Al": 2.81, "N": -2.33, "O": -2.0, "Si": 3.22}}, "run_times": ["r²SCAN+rVV10 relaxation, perturbation theory with a field and Allen–Feldman sums in our DFT code, 6 runs (96 to 101 atoms): 261 to 348 s each on 16 vCPUs (AMD EPYC)."]}